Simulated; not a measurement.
{"formula": "Ba2ZnSi2O7", "space_group": "C2/c", "property": "point defect", "of": {"defect": "K on Ba's site"}, "method": {"name": "HSE06 supercell at one k-point, with the atoms held where r²SCAN left them after a search in PBEsol, and corrected for its size", "program": "VASP 6.6.1, with our DFT code for the band gap and the permittivities, and pydefect 0.10.1 for the correction", "known_error": "Only two deep acceptors' levels were checked, which were 0.06 and 0.13 eV deeper than measured; it binds localised holes less deeply than our study in r²SCAN, by up to 2 eV in the widest gaps."}, "notes": ["Charges from +1 to −1 were calculated, in a supercell of 72 atoms whose images lie 9.6 Å apart. There, at one mean-value k-point, away from Γ, VASP relaxed nine defect structures with PBEsol, and then, with r²SCAN, the best at each charge that the defect held. A relaxation stops, often at its first step in the second functional, once it is predicted to gain under 4 meV more in the first or 8 meV in the second, and that gain is counted. One that runs out of steps may have up to 50 meV left. The size correction (after Kumagai and Oba) uses a static permittivity of 7.6 to 9.8 by axis.", "Only the nearest neighbours are listed, so longer bonds may be left out.", "The remaining notes are on the crystal's structure and ground state.", "The gap in r²SCAN is typically 20 to 30% too narrow, by our tests."], "caution": "Some of these results are doubtful; see the notes after them.", "values": {"host_band_gap_eV": 5.92, "stable_charges": [0, -1], "further_charges_may_be_stable": true, "transition_levels": [{"charges": "0/-1", "above_valence_band_eV": null, "below_conduction_band_eV": null}]}, "structure": {"cell": {"a": 8.44, "b": 10.74, "c": 8.448, "beta": 111.07}, "sites": [["Ba", "8f", 0.2263, 0.0424, 0.4738], ["Zn", "4e", 0, 0.7416, 0.25], ["Si", "8f", 0.1141, 0.2816, 0.1371], ["O", "4e", 0, 0.3333, 0.25], ["O", "8f", 0.0286, 0.3525, 0.9555], ["O", "8f", 0.1093, 0.1323, 0.1322], ["O", "8f", 0.199, 0.1573, 0.7649]], "relaxed_in": "r²SCAN", "starting_structure": "a measured one from the Crystallography Open Database"}, "ground_state": {"method": "r²SCAN", "program": "our DFT code", "energy_above_hull_meV_per_atom": 0, "magnetic_order": "none"}, "notes_on_the_results": {"notes": ["VASP then ran HSE06 on two of the defect's structures and on the perfect cell, with the atoms held. Those are the states that were stable in r²SCAN or might become so, and the hybrid hasn't tested any other charge. The valence-band top is the perfect cell's highest level, moved by r²SCAN's step from its k-point to the true top, and the gap of 5.9 eV is HSE06's by our DFT code.", "As the Fermi level rises through the gap, the defect's charge goes from 0 to −1. (0/−1) isn't settled: at a charge of 0, the study in r²SCAN, with self-interaction taken out, traps its hole, and the hybrid binds it less than that study does, and by under 0.6 eV if at all, on a structure from that study. It isn't known whether the defect can turn positive.", "Counting from the valence-band top, the study from r²SCAN's energies, in the same gap, has (0/−1) at 1.25 eV. That study's energy at a charge of 0 isn't plain r²SCAN's, whose self-interaction tends to spread a carrier. The trapped hole's energy is taken from its orbital, as calculated in the same structure without that carrier.", "At a charge of −1, it has 8 O at 2.76 to 3.00 Å, where Ba had 8 O at 2.69 to 2.95 Å.", "With self-interaction taken out, the study in r²SCAN traps a hole 1.25 eV from the valence-band top, at a charge of 0. Methods can differ by half an eV or more on such a carrier, even on one structure.", "These further numbers aren't settled. A state at a charge of 0 isn't counted, since a carrier is bound less than in r²SCAN with its self-interaction taken out. If it is counted, then by HSE06's own states, at 0 and −1, (0/−1) lies 0.54 eV above the valence-band top.", "No starting structure put a second hole into the first one's distortion, so a state with two may lie lower than any here, which would deepen its level or add one.", "HSE06 often makes so wide a gap too narrow, by a few tenths of an eV or, in the widest, by over 2 eV, so levels may lie further from one edge or both than is given, and one just inside the true gap may be missed."]}, "run_times": {"this_property": ["Our DFT code, r²SCAN single point (24 atoms, 30 k-points): 13 s on 4 vCPUs (AMD EPYC).", "Our DFT code, HSE06 single point with band energies (24 atoms, 18 k-points, bands at 1 k-point): 77 s on 16 vCPUs (AMD EPYC).", "Our DFT code, r²SCAN single point with band energies (24 atoms, 63 k-points, bands at 4 k-points): 9 s on 16 vCPUs (AMD EPYC).", "Our DFT code, r²SCAN DFPT Γ-point phonons, permittivity and Born charges with their ground state (24 atoms, 30 k-points, further k-points of its own for the field's response): 55 s on 16 vCPUs (Intel Xeon).", "pydefect, finite-size charge corrections, 20 runs: 3 to 5 s each on 4 vCPUs (AMD EPYC), summing to 67 s.", "Its runs, timed or not, include those on the perfect crystal, and the semilocal search for the defect's structures."]}}